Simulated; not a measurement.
{"formula": "C26H32Cd2N6O12", "space_group": "P-1", "property": "refractive index and optical absorption", "method": {"name": "r²SCAN+rVV10 by independent particles, moved to HSE06's gap, without excitons, local fields, phonons or spin–orbit coupling", "program": "dft", "known_error": "In our tests on 54 crystals with direct gaps over 1.2 eV, it missed the refractive index measured below the gap by 3% on average, while Abbe numbers were about a quarter too high, and absorption near the edge was often only half the measured."}, "notes": ["Local fields would lower the index and the absorption most for light polarised perpendicular to its layers. In our tests on four layered semiconductors, that index less the one within the layers was 0.2 to 0.6 too high, so a large birefringence may be half the real one, and a small one many times too small or of the wrong sign.", "Coordinates of k are in the reciprocal axes of the conventional cell.", "The remaining notes are on the crystal's structure and ground state.", "The gap in r²SCAN+rVV10 is typically 20 to 30% too narrow, by our tests."], "values": {"refractive_index_at_long_wavelengths": 1.72, "electronic_permittivity": 2.97, "refractive_index_at_589_nm": 1.76, "refractive_index_at_589_nm_by_polarisation": {"at 25° from a": 1.54, "at 28° from c": 1.85, "at 49° from b": 1.87}, "birefringence_at_long_wavelengths": 0.29, "birefringence_at_589_nm": 0.324, "abbe_number": 27, "onset_of_direct_absorption_at_1_per_μm_eV": 4.68, "onset_above_band_gap_eV": 0.03, "onset_of_direct_absorption_at_10_per_μm_eV": 4.72, "direct_absorption_at_589_nm_per_μm": 0, "efficiency_of_an_ideal_solar_cell_0.5_μm_thick_by_direct_absorption_percent": 0.0}, "structure": {"cell": {"a": 7.489, "b": 9.696, "c": 10.47, "alpha": 88.15, "beta": 78.93, "gamma": 72.41}, "sites": [["N", "2i", -0.004, 0.2465, 0.34], ["N", "2i", 0.0478, 0.7251, 0.8593], ["N", "2i", 0.0893, 0.1461, 0.1392], ["H", "2i", 0.015, 0.5423, 0.1373], ["H", "2i", 0.0817, 0.7541, 0.0458], ["H", "2i", 0.17, 0.3685, 0.9449], ["H", "2i", 0.2109, 0.5629, 0.715], ["H", "2i", 0.209, 0.0393, 0.295], ["H", "2i", 0.2401, 0.8908, 0.4545], ["H", "2i", 0.2522, 0.6021, 0.9578], ["H", "2i", 0.2373, 0.0191, 0.9179], ["H", "2i", 0.2755, 0.8718, 0.1159], ["H", "2i", 0.3662, 0.7572, 0.3602], ["H", "2i", 0.3559, 0.3729, 0.6026], ["H", "2i", 0.3295, 0.2836, 0.7227], ["H", "2i", 0.3551, 0.4029, 0.1074], ["H", "2i", 0.4478, 0.6993, 0.1054], ["H", "2i", 0.5183, 0.8577, 0.0989], ["H", "2i", 0.5066, 0.8115, 0.5453], ["Cd", "2i", 0.003, 0.2822, 0.5537], ["C", "2i", 0.0188, 0.4317, 0.9594], ["C", "2i", 0.1026, 0.6659, 0.7396], ["C", "2i", 0.101, 0.6636, 0.9803], ["C", "2i", 0.111, 0.1327, 0.2612], ["C", "2i", 0.2428, 0.0541, 0.6611], ["C", "2i", 0.2645, 0.4339, 0.3646], ["C", "2i", 0.3373, 0.9273, 0.8604], ["C", "2i", 0.3582, 0.9275, 0.725], ["C", "2i", 0.4097, 0.3088, 0.2883], ["C", "2i", 0.4185, 0.8089, 0.0685], ["C", "2i", 0.4401, 0.8092, 0.9232], ["C", "2i", 0.4359, 0.3086, 0.1528], ["C", "2i", 0.4863, 0.8096, 0.6504], ["O", "2i", 0.1652, 0.1733, 0.7243], ["O", "2i", 0.1904, 0.5436, 0.3039], ["O", "2i", 0.224, 0.0408, 0.5448], ["O", "2i", 0.2167, 0.4251, 0.4877], ["O", "2i", 0.2353, 0.8228, 0.3885], ["O", "2i", 0.4048, 0.346, 0.6835]], "relaxed_in": "r²SCAN+rVV10", "starting_structure": "a measured one from the Crystallography Open Database"}, "ground_state": {"method": "r²SCAN+rVV10", "program": "dft", "energy_above_hull_meV_per_atom": 146, "magnetic_order": "none"}, "notes_on_the_results": {"notes": ["Every transition is moved up by 0.81 eV, which makes the least direct gap 4.68 eV, as in HSE06. The band gap in HSE06 is 4.64 eV, and without phonons nothing is absorbed between the two.", "The transition across r²SCAN+rVV10's least direct gap, at the zone-boundary point k = (0, 0, 0.5), is forbidden or nearly so: its Kane energy 2|p|²/m is under 0.01 eV. The first transition at that point whose mean Kane energy is 1 eV or more lies 0.12 eV higher. But absorption is strong just above that gap, so the transition across the least direct gap doesn't describe the edge.", "Some polarisation reaches 1 per μm at 4.68 eV, and at 4.85 eV all of them do, a spread of 0.17 eV. The first polarisation lies at 43° from b and the last at 27° from a, 88° apart.", "Up to 12 eV, the mean ε₂, smoothed by 0.1 eV, has peaks of 2.3 at 4.9 eV, 2.5 at 5.4 eV, 1.8 at 6.9 eV and 2.2 at 7.7 eV.", "The onsets share the error of HSE06's gap. In our tests on crystals other than halides to which it gave 4 to 6 eV, HSE06 missed 14 measured band gaps by 0.4 eV on average, nearly always too narrow, and 28 edges of absorption by as much, either way.", "The remaining notes are on the crystal's structure and ground state.", "Its volume ends 7% smaller than in the measured structure from which it began. The calculation leaves out thermal and zero-point expansion."]}, "run_times": {"this_property": ["HSE06 single point with band energies (78 atoms, 12 k-points, bands at 7 k-points): 48 s on 32 vCPUs (AMD EPYC).", "r²SCAN+rVV10 single point with independent-particle optics (78 atoms, 24 k-points, 318 bands, k·p interpolation between the k-points): 65 s on 16 vCPUs (AMD EPYC).", "r²SCAN+rVV10 single point with independent-particle optics (78 atoms, 24 k-points, 1 k-point for the optics, 114 empty bands): 44 s on 16 vCPUs (AMD EPYC).", "Together these used 55 vCPU-minutes."]}}